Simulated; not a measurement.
{"material": "amorphous Hf₅₆Zr₃₃La₁₁ oxide", "family": "amorphous high-κ oxides", "design": {"base": "Hf", "second": "Zr", "second_percent": 33, "third": "La", "third_percent": 11, "fourth": null, "fourth_percent": 0, "nitrogen": 0}, "nominal_atomic_percent": {"Hf": 19.02, "La": 3.74, "O": 66.04, "Zr": 11.21}, "method": "One cell of this glass, which learned potentials quenched from the melt and DFT then relaxed. One cell's values scatter about the glass's. Springs kept the hot anions from pairing. So fast a quench leaves more disorder than a real glass has, and the composition may really crystallise or unmix. VASP then calculated the cells in r²SCAN+rVV10 at one k-point, without spin. A cell counts as relaxed if no force is over 0.15 eV/Å. A learned potential proposes how the ions follow a strain or a field, and directions in which it slides are pinned. That can leave one cell's modulus a fifth too high. The moduli are Voigt's averages, an upper bound. Neighbours are counted within 1.32 times the cation's usual distance to its three nearest anions, and their means are over the cations. The mean bond length averages each kind of bond's median. The formation energy is from the elements' crystals and molecules, whose runs had their own cutoff and k-meshes, with no correction. The electrons' responses are plain r²SCAN's. The spectrum is of independent electrons on a finer mesh, with the empty bands raised by HSE06's shift. Tauc's line is fitted where α is 30,000 to 200,000 per cm, and no gap is given where it ends well below the cells' lowest transitions. The index is at 633 nm, from ε∞ in a finite field, with that spectrum's dispersion.", "check_against_measurements": {"summary": "Against measurements on dense films and bulk glasses of oxides and oxynitrides, this method's mean error, and its root-mean-square error in a change, were: density 1% low and 5% (45 cases); Young's modulus 18% low and 21% (29 cases); index 1% high and 3% (34 cases); dielectric constant κ 3% low and 37% (76 cases); Tauc gap 13% low and 23% (31 cases, and 1 with no value). Over amorphous materials of all sorts, they were 1% high and 2% for 50 bond lengths, and 1% high and 13% for 53 coordination numbers. No formation energy or thermal conductivity was compared.", "properties": {"density": {"bar": "met", "least_change_taken_as_resolved": "12%"}, "Young's modulus": {"bar": "missed, with an error in a change of 21% (23% among films), against a bar of 11% and 64% for predicting no change", "least_change_taken_as_resolved": "26%"}, "refractive index": {"bar": "missed, with an error in a change of 4.1% among films, against a bar of 3.5% and 19% for predicting no change", "least_change_taken_as_resolved": "7%"}, "dielectric constant κ": {"bar": "missed, with an error in a change of 37% (45% among films), against a bar of 15% and 90% for predicting no change", "least_change_taken_as_resolved": "57%"}, "Tauc gap": {"bar": "missed, with an error in a change of 23%, against a bar of 9% and 39% for predicting no change", "least_change_taken_as_resolved": "26%"}, "mean bond length": {"bar": "missed, with an error in a change of 2.7% among films, against a bar of 2% and 22% for predicting no change", "least_change_taken_as_resolved": "4%"}, "mean coordination number": {"bar": "missed, with an error in a change of 13% (15% among films), against a bar of 10% and 69% for predicting no change", "least_change_taken_as_resolved": "17%"}}}, "known_limit": "In the comparison with measurements, five of nine films with much La or Zr had a calculated κ of 1.6 to 1.8 times the measured one, though two of LaLuO₃ had a third too little. So a rise in κ that comes from adding either may not be real.", "atoms_in_the_cell": {"Hf": 19, "La": 4, "O": 66, "Zr": 11}, "density_g_per_cm3": 8.009, "youngs_modulus_gpa": 138.742, "mean_coordination": 6.676, "mean_bond_length_angstrom": 2.178, "formation_energy_ev_per_atom": -3.732, "static_dielectric_constant": 24.583, "refractive_index": 2.146, "tauc_gap_ev": 5.308, "bulk_modulus_gpa": 118.863, "shear_modulus_gpa": 53.139, "electronic_dielectric_constant": 4.466, "hse06_gap_between_levels_at_gamma_ev": 5.262, "failures": [], "structure_from_the_learned_potential": {"cubic_cell_side_angstrom": 10.817, "positions_angstrom": {"Hf": [[6.38, 2.464, 4.259], [9.29, 7.087, 4.779], [9.62, 6.886, 8.873], [7.365, 9.582, 5.183], [5.296, 1.781, 10.603], [9.434, 1.138, 4.261], [7.239, 9.82, 9.738], [8.396, 7.497, 1.764], [6.349, 7.257, 7.393], [0.682, 9.262, 2.87], [2.207, 5.749, 2.483], [2.588, 7.448, 8.952], [4.664, 5.301, 4.851], [9.352, 1.518, 8.883], [1.755, 1.158, 8.564], [1.497, 2.941, 6.004], [8.011, 4.732, 10.436], [10.683, 9.807, 10.576], [5.561, 7.235, 0.343]], "La": [[9.174, 4.308, 6.849], [1.944, 2.097, 1.835], [1.151, 4.289, 9.634], [0.545, 9.681, 6.381]], "O": [[2.396, 2.258, 4.296], [7.818, 6.052, 8.217], [3.217, 5.474, 8.921], [3.276, 9.476, 5.568], [1.552, 1.97, 10.349], [4.992, 1.346, 3.348], [8.277, 2.707, 10.144], [7.287, 0.977, 5.424], [1.773, 0.904, 6.398], [8.262, 2.826, 3.595], [1.559, 8.753, 10.273], [9.693, 4.767, 9.212], [3.943, 6.097, 1.205], [0.742, 4.668, 6.876], [0.385, 7.987, 4.552], [4.311, 0.25, 0.824], [10.158, 6.846, 6.704], [3.091, 4.57, 6.006], [1.17, 4.448, 1.385], [8.8, 6.584, 10.791], [5.635, 3.106, 5.995], [6.44, 8.022, 9.345], [2.889, 10.178, 3.144], [6.695, 6.401, 1.847], [8.219, 8.426, 3.629], [8.03, 0.162, 8.282], [4.75, 8.652, 1.935], [2.681, 2.874, 7.882], [1.807, 7.758, 7.11], [0.839, 5.08, 4.064], [0.309, 0.007, 3.991], [5.652, 9.777, 4.062], [9.244, 10.269, 5.542], [6.873, 0.541, 0.364], [6.45, 2.851, 1.192], [6.291, 9.409, 6.909], [6.022, 5.273, 10.488], [5.383, 7.158, 4.717], [8.079, 2.531, 7.579], [8.827, 5.151, 4.754], [10.046, 8.877, 1.51], [5.458, 5.524, 6.813], [2.956, 6.62, 4.394], [2.152, 7.91, 2.237], [0.084, 10.76, 8.675], [7.839, 0.44, 2.82], [4.334, 7.802, 7.724], [3.969, 3.072, 0.61], [9.197, 8.816, 9.496], [1.244, 10.515, 1.233], [5.56, 0.133, 8.968], [8.848, 4.12, 1.358], [2.836, 10.307, 8.634], [5.959, 4.356, 3.591], [7.023, 8.901, 0.865], [7.804, 7.717, 6.023], [0.74, 6.574, 9.311], [4.653, 0.748, 6.376], [3.565, 4.44, 3.09], [5.424, 2.738, 8.775], [3.968, 8.214, 10.319], [10.406, 2.67, 5.191], [10.286, 2.129, 2.433], [9.695, 6.354, 2.772], [9.497, 0.636, 0.003], [0.086, 2.453, 7.985]], "Zr": [[1.397, 6.231, 5.831], [5.979, 10.419, 2.113], [4.286, 4.167, 7.794], [9.857, 4.275, 3.169], [3.48, 0.623, 4.695], [6.425, 1.395, 7.356], [4.304, 9.79, 7.415], [4.004, 8.369, 3.908], [8.435, 1.966, 1.316], [3.023, 9.398, 0.859], [5.144, 4.464, 1.648]]}}, "structure_relaxed_by_dft": {"cubic_cell_side_angstrom": 10.759, "positions_angstrom": {"Hf": [[6.362, 2.426, 4.026], [9.277, 7.053, 4.714], [9.541, 6.878, 8.775], [7.361, 9.549, 5.162], [5.409, 1.788, 10.513], [9.448, 1.174, 4.221], [7.177, 9.728, 9.621], [8.359, 7.462, 1.711], [6.279, 7.189, 7.248], [0.698, 9.22, 2.864], [2.236, 5.73, 2.495], [2.513, 7.454, 8.933], [4.725, 5.121, 4.918], [9.235, 1.6, 8.835], [1.74, 1.144, 8.567], [1.502, 2.93, 6.037], [7.918, 4.73, 10.253], [10.61, 9.829, 10.542], [5.512, 7.19, 0.298]], "La": [[9.151, 4.305, 6.72], [2.05, 2.122, 1.842], [1.099, 4.262, 9.63], [0.529, 9.648, 6.36]], "O": [[2.37, 2.261, 4.314], [7.76, 5.985, 8.168], [3.133, 5.495, 9.008], [3.279, 9.395, 5.564], [1.514, 1.968, 10.338], [4.889, 1.232, 3.328], [7.84, 2.649, 10.088], [7.223, 1.015, 5.344], [1.798, 0.892, 6.419], [8.293, 2.842, 3.525], [1.489, 8.71, 10.259], [9.608, 4.659, 9.117], [3.911, 6.069, 1.224], [0.757, 4.66, 6.892], [0.419, 7.958, 4.524], [4.328, 0.265, 0.786], [10.116, 6.776, 6.638], [3.078, 4.558, 6.053], [1.101, 4.418, 1.47], [8.748, 6.554, 10.684], [5.527, 3.122, 5.718], [6.376, 7.936, 9.233], [2.866, 10.041, 3.137], [6.672, 6.294, 1.757], [8.149, 8.364, 3.593], [7.974, 0.213, 8.216], [4.728, 8.58, 1.942], [2.649, 2.875, 7.926], [1.761, 7.739, 7.088], [0.841, 5.102, 4.083], [0.381, 0.023, 4.016], [5.66, 9.667, 4.049], [9.213, 10.261, 5.505], [6.907, 0.452, 0.359], [6.347, 2.657, 1.504], [6.267, 9.389, 6.887], [5.912, 5.196, 10.356], [5.4, 7.07, 4.977], [7.997, 2.595, 7.511], [8.788, 5.145, 4.628], [9.94, 8.914, 1.512], [5.471, 5.371, 6.889], [3.033, 6.531, 4.354], [2.081, 7.831, 2.173], [0.043, 10.739, 8.63], [7.788, 0.457, 2.837], [4.277, 7.734, 7.669], [4.029, 3.073, 0.487], [9.137, 8.8, 9.413], [1.246, 10.493, 1.236], [5.518, 0.142, 8.925], [8.813, 4.071, 1.23], [2.793, 10.204, 8.654], [6.005, 4.392, 3.535], [6.949, 8.795, 0.801], [7.846, 7.724, 6.03], [0.674, 6.552, 9.278], [4.596, 0.747, 6.36], [3.57, 4.329, 3.054], [5.392, 2.714, 8.66], [3.929, 8.183, 10.263], [10.372, 2.668, 5.205], [10.299, 2.11, 2.42], [9.706, 6.357, 2.68], [9.514, 0.8, 10.748], [0.087, 2.443, 7.946]], "Zr": [[1.448, 6.189, 5.807], [5.936, 10.363, 2.087], [4.212, 4.201, 7.93], [9.874, 4.272, 3.035], [3.419, 0.606, 4.699], [6.379, 1.413, 7.246], [4.288, 9.736, 7.429], [4.07, 8.293, 3.965], [8.386, 1.967, 1.326], [3.009, 9.37, 0.87], [5.144, 4.457, 1.644]]}}, "run_times": ["melt and quench on the learned potential PET-MAD-S 1.6 (with VASP's single points, to correct its pressure), 6 runs (98 to 100 atoms): 7,110 to 9,488 s each on 4 vCPUs (AMD EPYC).", "r²SCAN+rVV10 relaxation in VASP, 6 runs (98 to 100 atoms): 499 to 4,974 s each on 16 vCPUs (AMD EPYC, Intel Xeon).", "r²SCAN response to a field in VASP, 4 runs (100 atoms): 1,990 to 4,044 s each on 16 vCPUs (AMD EPYC).", "r²SCAN+rVV10 force constants in VASP, 4 runs (100 atoms): 772 to 1,202 s each on 16 vCPUs (AMD EPYC).", "r²SCAN+rVV10 elastic constants in VASP, 6 runs (98 to 100 atoms): 1,135 to 3,195 s each on 16 vCPUs (AMD EPYC, Intel Xeon).", "HSE06 levels in VASP, 4 runs (100 atoms): 227 to 382 s each on 16 vCPUs (AMD EPYC, Intel Xeon).", "r²SCAN optical spectrum in VASP, 4 runs (100 atoms): 720 to 1,293 s each on 16 vCPUs (AMD EPYC, Intel Xeon)."]}